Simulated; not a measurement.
{"formula": "CaRhIn5", "space_group": "P4/mmm", "property": "optical response and colour of a metal", "method": {"name": "r²SCAN", "program": "dft", "known_error": "In our tests on 21 metals, its reflectance near 633 nm missed the measured one by 4 percentage points in the median, but by 19 to 28 in copper, TiN and AuAl₂, and in an earlier test by 38 in VN."}, "notes": ["The spectrum is that of independent particles, without local fields or spin–orbit coupling. The free electrons' damping isn't calculated, but taken as 0.1 eV. The transitions between bands are smeared by 0.1 eV, and their lifetimes, which would smooth peaks and dips, are left out.", "A reflectance is a flat surface's at normal incidence, and the colour is that of its mirror reflection in daylight. They and ε are means over polarisations. The film is free-standing and has that mean ε, and the sunlight is AM1.5G. The sphere is far smaller than the wavelength, and a value for a range is a mean over photon energy.", "The lowest plasmon is taken as the first energy at which ε₁ rises through zero with an ε₂ under 2, or under 5 if that zero is sharp. The strongest peak of energy loss can lie far higher. Over 8 eV ε₁ often grazes zero, so the plasmon can be many eV wide, and another zero could have counted. Its energy hasn't been tested against measurement."], "values": {"unscreened_plasma_energy_of_free_electrons_eV": 5.07, "least_unscreened_plasma_energy_over_polarisations_eV": 4.76, "polarisation_of_plasmon_and_onset": "none, as they are those of the mean ε", "lowest_plasmon_eV": 11.99, "interband_onset_eV": null, "reflectance_percent": {"450 nm": 63, "550 nm": 66, "633 nm": 67, "650 nm": 67}, "permittivity_at_633_nm": {"ε1": -12, "ε2": 24}, "interband_ε2": {"0.5 eV": 41, "0.75 eV": 35, "1 eV": 44, "1.25 eV": 38, "1.5 eV": 39, "2 eV": 23, "3 eV": 11, "5 eV": 5.0}, "plasmonic_quality_−ε1/ε2_at_633_nm": 0.48, "colour_CIELAB": {"L*": 85, "a*": -1, "b*": 3, "C*": 3}, "sunlight_absorbed_by_an_opaque_piece_percent": 33, "daylight_through_a_10_nm_film_percent": 19, "width_of_hyperbolic_range_eV": 0.0, "absorption_of_a_small_sphere_in_water_um2_per_um3": {"400 to 700 nm": 15, "700 to 1350 nm": 3.7}, "mean_interband_ε2_from_800_to_2500_nm": 39}, "structure": {"cell": {"a": 4.648, "c": 7.527}, "sites": [["Ca", "1a", 0, 0, 0], ["Rh", "1b", 0, 0, 0.5], ["In", "1c", 0.5, 0.5, 0], ["In", "4i", 0, 0.5, 0.3025]], "relaxed_in": "r²SCAN", "starting_structure": "a calculated one from the Open Quantum Materials Database"}, "ground_state": {"method": "r²SCAN", "program": "dft", "energy_above_hull_meV_per_atom": 10, "magnetic_order": "none"}, "notes_on_the_results": {"notes": ["The free electrons' plasma energy is 5.07 eV (5.2 across c and 4.8 along c). With the transitions between bands, the lowest plasmon lies at 11.99 eV, where the mean ε₁ rises through zero and ε₂, with the free electrons' part, is 0.50.", "Up to 8 eV, the mean ε₂ of the transitions between bands has a local peak of 44 at 1.0 eV. It is already over 1 at 0.3 eV, the lowest energy that is looked at, so no onset is given. A clear window, in which it stays under 1 just above the plasmon, is looked for only where the plasmon lies under 5 eV.", "At 633 nm, depending on the polarisation, it reflects 66% across c and 69% along c, a contrast of 3 points.", "The absorption of a small sphere of it in water has no strong, clear peak between 0.5 and 5 eV, but rises to 108 μm² per μm³ by 5 eV. The sphere's plasmon needs ε₁ near −3.5 and a small ε₂.", "From 0.84 eV to 1.47 eV, ε₁ is negative for one polarisation and positive for another. But to count as hyperbolic it has to be larger in size than ε₂ in both, and no such range is 0.05 eV wide. Within that stretch it comes nearest at 0.99 eV, where ε is −11 + 50i across c and 9.2 + 40i along c."]}, "run_times": {"this_property": ["r²SCAN single point with independent-particle optics (7 atoms, 384 k-points, 192-point k-mesh for the optics, 104 bands, k·p interpolation between the k-points): 35 s on 4 vCPUs (AMD EPYC)."]}}